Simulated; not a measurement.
{"property": "adsorption energy", "adsorbate": "SiMe2(NMe2)2", "adsorbate_name": "bis(dimethylamino)dimethylsilane", "adsorbate_formula": "C6H18N2Si", "surface": "a free monolayer of h-BN", "series": ["Adsorption of SiMe2(NMe2)2 on layered materials, changing the material"], "definition": "The energy of the slab with one adsorbate, less those of the relaxed clean slab and the free adsorbate, so that a negative one means binding. It has no zero-point, thermal or spin–orbit term.", "method": "Plane-wave PAW DFT, with a dipole correction and Gaussian smearing of 0.01 eV, extrapolated to none. r²SCAN+rVV10 relaxed the slabs at a cutoff of 570 eV with the Γ point. rev-vdW-DF2, RPBE-D3, HSE06-D3 and ωB97M-V are self-consistent single points on those structures, at 510 eV (570 for ωB97M-V). D3 is the dftd3 library's, with zero damping for RPBE and Becke–Johnson damping for HSE06. The free adsorbate is in a box, at Γ, relaxed from a conformer that the learned potential OrbMol chose. The DFT code's cutoffs are the middle of a smooth edge, and its single points have its search for lower electronic states. The slab's runs have no spin, and that with the adsorbate was tested for a magnetic state.", "slab": "The sheet has the bulk crystal's lattice, and one atom is held so that it can't drift. Its cell has 25 B and 25 N, and one adsorbate on one side, which is 0.74 per nm².", "search": "The learned potential PET-MAD with D3 and another learned potential proposed poses from 240 starts and 48 further moves. DFT took a few steps in 10 trials, and went on to relax 4. The search was for the whole molecule, and didn't look for its reactions, whose products may lie much lower. Starts were put in contact, so a barrier may lie between the gas and a structure here.", "known_errors": "Against 9 measured energies of hydrocarbons, N₂ and CO on graphite or graphene, r²SCAN+rVV10 passed our check. It missed them by 0.01 eV on average (3% of their mean), and changes between like cases by 0.02 eV (7%). The other methods' errors in the energies were 6% in rev-vdW-DF2 and 6% in RPBE-D3. None of those adsorbates had Si, so this case counts as unchecked. In 76 adsorptions of molecules on silicon and, less often, its oxide and nitride, mostly weak ones, the mean differences from our values corrected to CCSD(T) were 8% (0.05 eV) for r²SCAN+rVV10, 10% for rev-vdW-DF2, 12% for ωB97M-V, 15% for RPBE-D3 and 17% for HSE06-D3. In 70 random cases, two searches that were at least as thorough as this one differed by over 0.05 eV in five (by up to 1.2 eV, or about 50%), and in a sixth only one of them found a minimum with the molecule whole. So a lower structure is missed in a few per cent or more. In 25 cases, 1.3 to 2 times the area moved the energy by 0.02 eV on average (1%), and 0.19 at most. In 27 cases on nine crystalline faces, a slab half as thick again moved it by 0.01 eV on average (1%) and 0.08 at most, but on rutile TiO₂(110) the thickness moved it by up to 0.3 eV (12%).", "adsorption_energy_eV": {"r²SCAN+rVV10": -0.49, "rev-vdW-DF2": -0.46, "RPBE-D3": -0.49, "HSE06-D3": -0.52, "ωB97M-V": -0.6}, "agreement": "The 5 functionals agree on the sign. They span 0.14 eV, or 29% of r²SCAN+rVV10's value.", "in_r²SCAN+rVV10": {"geometry": {"about": "A bond here is a distance within 0.4 Å of the sum of two covalent radii, or 0.3 Å with H.", "binding": "No atom of it is within bonding distance of the surface, and it has no ordinary hydrogen bond.", "pair_that_comes_nearest_to_a_bond_ang": {"adsorbate H to surface B": 2.75}, "height_of_its_lowest_C_over_the_outermost_B_and_N_ang": 3.24, "its_most_changed_bonds_free_and_adsorbed_ang": {"Si–N": [[1.724, 1.743], [1.724, 1.721]], "C–H": [[1.091, 1.103], [1.098, 1.091], [1.098, 1.103], [1.101, 1.097]]}, "largest_move_in_the_slab_but_for_H_ang": {"N": 0.07}, "shortest_distance_to_its_periodic_images_ang": 6.46}, "parts_of_the_energy_eV": {"straining_the_slab": 0.01, "straining_the_adsorbate": 0.05, "between_its_periodic_images_without_the_slab": 0.0, "joining_the_two_in_those_shapes": -0.55}, "rVV10's_term_within_the_whole_eV": -0.38, "bader_charges_e": {"net_on_the_adsorbate's_atoms": 0.0}, "dipole_of_the_free_adsorbate_debye": 0.06, "shift_of_the_vacuum_level_on_adsorption_eV": -0.1, "structure": {"about": "In Å, from the slab's nearest atom, with z along the outward normal.", "cell_ang": [[12.503, 0.0, 0.0], [-6.251, 10.828, 0.0], [0.0, 0.0, 21.0]], "adsorbate": ["Si -0.78 1.29 4.46", "C -1.34 1.63 6.22", "H -0.52 2.01 6.84", "H -2.12 2.40 6.21", "H -1.75 0.75 6.70", "C -0.31 2.90 3.63", "H -1.17 3.56 3.49", "H 0.13 2.73 2.65", "H 0.42 3.44 4.24", "C -2.30 -0.86 3.68", "N -2.06 0.57 3.52", "C -3.30 1.30 3.36", "H -1.35 -1.39 3.76", "H -2.91 -1.10 4.56", "H -2.83 -1.25 2.80", "H -3.88 0.89 2.52", "H -3.11 2.35 3.14", "H -3.95 1.25 4.25", "C 0.87 -0.67 5.60", "N 0.57 0.23 4.51", "C 1.23 -0.15 3.28", "H 0.38 -0.35 6.52", "H 1.95 -0.70 5.78", "H 0.55 -1.71 5.38", "H 1.01 0.58 2.49", "H 0.90 -1.14 2.92", "H 2.32 -0.19 3.41"], "nearest_atoms_of_the_slab": ["B 0.00 0.00 0.00", "N -5.00 1.44 0.02", "B -3.75 2.17 0.02", "N 0.00 1.44 0.00", "N 1.25 -0.72 -0.02", "B -5.00 0.00 0.03", "N -2.50 1.44 0.00", "B 1.25 2.17 0.01", "N -3.75 -0.72 0.04", "B 2.50 0.00 0.00", "N 1.25 3.61 0.03", "B -2.50 0.00 0.03", "N 2.50 1.44 0.01", "B -1.25 2.17 0.02", "B -3.75 -2.16 0.05", "B 0.00 4.33 0.04", "N -1.25 3.61 0.03", "B 1.25 -2.16 0.02", "N -2.50 -2.89 0.06", "N -1.25 -0.72 0.02", "B -1.25 -2.16 0.05", "N -3.75 3.61 0.04", "N 0.00 -2.89 0.05", "B -6.25 2.17 0.03", "N 3.75 -0.72 0.02", "B -2.50 4.33 0.04", "N 2.50 -2.89 0.04", "N -6.25 -0.72 0.04"]}}, "orbital_levels_from_the_vacuum_eV": {"about": "A thin slab's edges differ from a thick crystal's, and may be those of either face. An empty level within 1.2 eV of the vacuum is left out.", "r²SCAN+rVV10": {"clean_slab_over_the_whole_zone": {"highest_filled": -6.03}, "free_adsorbate": {"highest_filled": -4.92}, "clean_slab_on_the_mesh": {"highest_filled": -6.44}, "with_the_adsorbate_on_the_mesh": {"highest_filled": -4.99, "shares_of_those_on_the_adsorbate": [0.99]}}, "HSE06": {"clean_slab_over_the_whole_zone": {"highest_filled": -6.57}, "free_adsorbate": {"highest_filled": -5.62}, "clean_slab_on_the_mesh": {"highest_filled": -7.0}, "with_the_adsorbate_on_the_mesh": {"highest_filled": -5.66, "shares_of_those_on_the_adsorbate": [0.99]}}}, "runs_below": "They are those on the slab with its adsorbate, and any that ran out of memory. The references' had like inputs, and are left out with their warnings. The first steps were stopped after six on purpose, which the DFT code can call a failure.", "run_times": ["relaxations with a learned potential, and not DFT (77 atoms): 41 s on one shared H100.", "search for poses with the learned potential PET-MAD-S 1.6.0 and D3 (77 atoms): 1,307 s on 16 vCPUs (AMD EPYC).", "r²SCAN+rVV10 first steps from several poses in the DFT code, 3 runs (77 atoms): 93 to 586 s each on 8 vCPUs (AMD EPYC, Intel Xeon).", "r²SCAN+rVV10 relaxation, 3 runs (77 atoms): 25 to 37 s each on 8 vCPUs (AMD EPYC).", "r²SCAN+rVV10 single point, 2 runs (77 atoms): 46 to 119 s each on 8 vCPUs (AMD EPYC).", "rev-vdW-DF2 and RPBE single points (77 atoms): 41 s on 8 vCPUs (Intel Xeon).", "HSE06 single point (77 atoms): 113 s on 8 vCPUs (AMD EPYC).", "ωB97M-V single point (77 atoms): 685 s on 8 vCPUs (Intel Xeon)."]}